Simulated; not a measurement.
{"material": "amorphous Si₀.₉Be₀.₁O₁.₁₆N₀.₅ on GaN", "family": "amorphous insulators on GaN and silicon carbide", "design": {"channel": "GaN", "host": "Si", "guest": "Be", "share": 0.1, "nitrogen": 0.3}, "what": "one periodic stack of amorphous Si₀.₉Be₀.₁O₁.₁₆N₀.₅ and GaN(0001), with two interfaces", "formula": "Be5Ga120H18N146O63Si44", "method": "Quenched from the melt with the learned potential PET-MAD, and partly relaxed in r²SCAN with the channel's inner planes held. The barriers use this stack's line-up, HSE06 edges for the channel, and dielectric-dependent PBE0 edges for the vibrating glass. The channel is two mirrored halves, whose backs are capped with hydrogen and face each other across a gap.", "check_against_measurements": {"summary": "Barriers for holes were compared with 18 photoemission values from three groups, mostly of simple oxides on GaN. A change of insulator within one group's values was 0.63 eV off, against 1.03 eV for predicting no change, but among the metal oxides alone it was hardly better than predicting no change. Barriers for electrons failed the same check (1.6 eV off, no better than no change), and oxynitrides, the interface's own dipole and the other properties are unchecked.", "properties": {"barrier for holes": {"bar": "missed, with an error in a change of 0.63 eV, where 0.5 was allowed and predicting no change gives 1.03", "least_change_taken_as_resolved": "0.65 eV"}}, "failed": {"barrier for electrons": "an error in a change of 1.63 eV, against a bar of 0.50 and 1.60 for predicting no change"}}, "known_limit": "Against 12 measured cases on GaN and SiC, ten of this method's conduction edges were within about 0.8 eV, as often high as low. MgO's was about 3 eV too low, and that of an oxide of Al and Ti 1.5 eV too high. So a change in the barrier for electrons between insulators was no better than predicting none.", "caveats": ["By our own rule, a cell is partly crystallised if its cations' strongest Bragg peak is over half a perfect crystal's. Glassy ones have 0.15 to 0.4 of it, and some lie between.", "The hybrid's gaps of these glasses can miss those of real films by about 2 eV either way. Silica's is 9.9 eV against a measured 8.9 (Afanas'ev and Stesmans, 2000), and MgO's barriers on GaN are 2.3 eV for holes and 0.1 for electrons, against a measured 1.2 and 2.8 (Supardan and colleagues, 2019)."], "against_photoemission": "This very pair wasn't compared. In the check's SiO₂ on GaN, the barrier for holes is within 0.1 eV of the median of 2 series of measurements (whose values span 1.2 eV). Nitrogen moves the valence edge, and this design may miss by another amount.", "quench_ps": 13.8, "partly_crystallised": false, "strongest_bragg_peak_of_the_cations": 0.226, "barriers_ev": {"electrons": null, "holes": null}, "r2scan_gap_at_one_k_point_ev": 0.084, "largest_force_left_ev_angstrom": 0.027, "structure_from_learned_potential": {"lattice_angstrom": [[9.567, 5.524, 0.0], [-9.567, 5.524, 0.0], [0.0, 0.0, 46.199]], "sites_fractional": [["Ga", 0.999, 0.509, 0.6093], ["Ga", 0.1595, 0.8491, 0.6057], ["Ga", 0.0122, 0.004, 0.6042], ["Ga", 0.1856, 0.3517, 0.6059], ["Ga", 0.3322, 0.6776, 0.605], ["Ga", 0.3401, 0.1804, 0.6102], ["Ga", 0.4937, 0.5122, 0.6068], ["Ga", 0.6811, 0.848, 0.6053], ["Ga", 0.5032, 0.0087, 0.6012], ["Ga", 0.6667, 0.3411, 0.6099], ["Ga", 0.831, 0.6674, 0.6046], ["Ga", 0.8427, 0.1806, 0.6095], ["N", 0.1634, 0.68, 0.5949], ["N", 0.3372, 0.0099, 0.5938], ["N", 0.1757, 0.1787, 0.5932], ["N", 0.3391, 0.5197, 0.5891], ["N", 0.5089, 0.8445, 0.5945], ["N", 0.5051, 0.3465, 0.5958], ["N", 0.6663, 0.6748, 0.5926], ["N", 0.846, 0.016, 0.5935], ["N", 0.6716, 0.1772, 0.5951], ["N", 0.8296, 0.4978, 0.593], ["N", 0.9906, 0.8298, 0.5891], ["N", 0.0102, 0.3461, 0.5959], ["Ga", 0.165, 0.6676, 0.5515], ["Ga", 0.3323, 0.0013, 0.5505], ["Ga", 0.1685, 0.1688, 0.551], ["Ga", 0.3342, 0.5016, 0.5489], ["Ga", 0.5009, 0.8329, 0.5503], ["Ga", 0.5009, 0.3351, 0.5519], ["Ga", 0.6665, 0.6671, 0.5506], ["Ga", 0.8356, 0.0026, 0.5508], ["Ga", 0.6694, 0.1702, 0.5509], ["Ga", 0.8328, 0.4993, 0.551], ["Ga", 0.9985, 0.8323, 0.5487], ["Ga", 0.0021, 0.3356, 0.5521], ["N", 0.0, 0.5, 0.5372], ["N", 0.1667, 0.8333, 0.5372], ["N", 0.0, 0.0, 0.5372], ["N", 0.1667, 0.3333, 0.5372], ["N", 0.3333, 0.6667, 0.5372], ["N", 0.3333, 0.1667, 0.5372], ["N", 0.5, 0.5, 0.5372], ["N", 0.6667, 0.8333, 0.5372], ["N", 0.5, 0.0, 0.5372], ["N", 0.6667, 0.3333, 0.5372], ["N", 0.8333, 0.6667, 0.5372], ["N", 0.8333, 0.1667, 0.5372], ["Ga", 0.0, 0.5, 0.4949], ["Ga", 0.1667, 0.8333, 0.4949], ["Ga", 0.0, 0.0, 0.4949], ["Ga", 0.1667, 0.3333, 0.4949], ["Ga", 0.3333, 0.6667, 0.4949], ["Ga", 0.3333, 0.1667, 0.4949], ["Ga", 0.5, 0.5, 0.4949], ["Ga", 0.6667, 0.8333, 0.4949], ["Ga", 0.5, 0.0, 0.4949], ["Ga", 0.6667, 0.3333, 0.4949], ["Ga", 0.8333, 0.6667, 0.4949], ["Ga", 0.8333, 0.1667, 0.4949], ["N", 0.1667, 0.6667, 0.481], ["N", 0.3333, 1.0, 0.481], ["N", 0.1667, 0.1667, 0.481], ["N", 0.3333, 0.5, 0.481], ["N", 0.5, 0.8333, 0.481], ["N", 0.5, 0.3333, 0.481], ["N", 0.6667, 0.6667, 0.481], ["N", 0.8333, 1.0, 0.481], ["N", 0.6667, 0.1667, 0.481], ["N", 0.8333, 0.5, 0.481], ["N", 0.0, 0.8333, 0.481], ["N", 1.0, 0.3333, 0.481], ["Ga", 0.1667, 0.6667, 0.4387], ["Ga", 0.3333, 1.0, 0.4387], ["Ga", 0.1667, 0.1667, 0.4387], ["Ga", 0.3333, 0.5, 0.4387], ["Ga", 0.5, 0.8333, 0.4387], ["Ga", 0.5, 0.3333, 0.4387], ["Ga", 0.6667, 0.6667, 0.4387], ["Ga", 0.8333, 1.0, 0.4387], ["Ga", 0.6667, 0.1667, 0.4387], ["Ga", 0.8333, 0.5, 0.4387], ["Ga", 0.0, 0.8333, 0.4387], ["Ga", 1.0, 0.3333, 0.4387], ["N", 0.0, 0.5, 0.4248], ["N", 0.1667, 0.8333, 0.4248], ["N", 0.0, 0.0, 0.4248], ["N", 0.1667, 0.3333, 0.4248], ["N", 0.3333, 0.6667, 0.4248], ["N", 0.3333, 0.1667, 0.4248], ["N", 0.5, 0.5, 0.4248], ["N", 0.6667, 0.8333, 0.4248], ["N", 0.5, 0.0, 0.4248], ["N", 0.6667, 0.3333, 0.4248], ["N", 0.8333, 0.6667, 0.4248], ["N", 0.8333, 0.1667, 0.4248], ["Ga", 0.0, 0.5, 0.3824], ["Ga", 0.1667, 0.8333, 0.3824], ["Ga", 0.0, 0.0, 0.3824], ["Ga", 0.1667, 0.3333, 0.3824], ["Ga", 0.3333, 0.6667, 0.3824], ["Ga", 0.3333, 0.1667, 0.3824], ["Ga", 0.5, 0.5, 0.3824], ["Ga", 0.6667, 0.8333, 0.3824], ["Ga", 0.5, 0.0, 0.3824], ["Ga", 0.6667, 0.3333, 0.3824], ["Ga", 0.8333, 0.6667, 0.3824], ["Ga", 0.8333, 0.1667, 0.3824], ["N", 0.1667, 0.6667, 0.3686], ["N", 0.3333, 1.0, 0.3686], ["N", 0.1667, 0.1667, 0.3686], ["N", 0.3333, 0.5, 0.3686], ["N", 0.5, 0.8333, 0.3686], ["N", 0.5, 0.3333, 0.3686], ["N", 0.6667, 0.6667, 0.3686], ["N", 0.8333, 1.0, 0.3686], ["N", 0.6667, 0.1667, 0.3686], ["N", 0.8333, 0.5, 0.3686], ["N", 0.0, 0.8333, 0.3686], ["N", 1.0, 0.3333, 0.3686], ["H", 0.3333, 1.0, 0.3465], ["H", 0.1667, 0.1667, 0.3465], ["H", 0.3333, 0.5, 0.3465], ["H", 0.5, 0.8333, 0.3465], ["H", 0.6667, 0.6667, 0.3465], ["H", 0.6667, 0.1667, 0.3465], ["H", 0.8333, 0.5, 0.3465], ["H", 0.0, 0.8333, 0.3465], ["H", 1.0, 0.3333, 0.3465], ["Ga", 0.9945, 0.4933, 0.002], ["Ga", 0.1709, 0.8267, 0.9984], ["Ga", 0.9979, 0.9991, 0.0056], ["Ga", 0.1634, 0.333, 0.0058], ["Ga", 0.3291, 0.6622, 0.0031], ["Ga", 0.3357, 0.1598, 0.9926], ["Ga", 0.4996, 0.4932, 0.9966], ["Ga", 0.6542, 0.8205, 0.9943], ["Ga", 0.5018, 0.0098, 0.0009], ["Ga", 0.6751, 0.3306, 0.0004], ["Ga", 0.8397, 0.6698, 0.0009], ["Ga", 0.8378, 0.1594, 0.0003], ["N", 0.1634, 0.6636, 0.0158], ["N", 0.3289, 0.9993, 0.0129], ["N", 0.1684, 0.1663, 0.0126], ["N", 0.3356, 0.4953, 0.0142], ["N", 0.5008, 0.8372, 0.0125], ["N", 0.5006, 0.3268, 0.0108], ["N", 0.6643, 0.6622, 0.0113], ["N", 0.823, 0.9837, 0.0134], ["N", 0.6754, 0.1648, 0.015], ["N", 0.8351, 0.5048, 0.0158], ["N", 0.0084, 0.8371, 0.014], ["N", 0.996, 0.3265, 0.0161], ["Ga", 0.1661, 0.6671, 0.0569], ["Ga", 0.332, 0.0002, 0.0553], ["Ga", 0.1689, 0.1665, 0.0565], ["Ga", 0.3352, 0.5003, 0.0569], ["Ga", 0.5018, 0.8354, 0.0555], ["Ga", 0.4997, 0.332, 0.0544], ["Ga", 0.666, 0.6665, 0.0548], ["Ga", 0.83, 0.9972, 0.0562], ["Ga", 0.6679, 0.1666, 0.0567], ["Ga", 0.8334, 0.5006, 0.0571], ["Ga", 0.0017, 0.8324, 0.0567], ["Ga", 0.9984, 0.3326, 0.0577], ["N", 0.0, 0.5, 0.0701], ["N", 0.1667, 0.8333, 0.0701], ["N", 0.0, 0.0, 0.0701], ["N", 0.1667, 0.3333, 0.0701], ["N", 0.3333, 0.6667, 0.0701], ["N", 0.3333, 0.1667, 0.0701], ["N", 0.5, 0.5, 0.0701], ["N", 0.6667, 0.8333, 0.0701], ["N", 0.5, 0.0, 0.0701], ["N", 0.6667, 0.3333, 0.0701], ["N", 0.8333, 0.6667, 0.0701], ["N", 0.8333, 0.1667, 0.0701], ["Ga", 0.0, 0.5, 0.1124], ["Ga", 0.1667, 0.8333, 0.1124], ["Ga", 0.0, 0.0, 0.1124], ["Ga", 0.1667, 0.3333, 0.1124], ["Ga", 0.3333, 0.6667, 0.1124], ["Ga", 0.3333, 0.1667, 0.1124], ["Ga", 0.5, 0.5, 0.1124], ["Ga", 0.6667, 0.8333, 0.1124], ["Ga", 0.5, 0.0, 0.1124], ["Ga", 0.6667, 0.3333, 0.1124], ["Ga", 0.8333, 0.6667, 0.1124], ["Ga", 0.8333, 0.1667, 0.1124], ["N", 0.1667, 0.6667, 0.1263], ["N", 0.3333, 1.0, 0.1263], ["N", 0.1667, 0.1667, 0.1263], ["N", 0.3333, 0.5, 0.1263], ["N", 0.5, 0.8333, 0.1263], ["N", 0.5, 0.3333, 0.1263], ["N", 0.6667, 0.6667, 0.1263], ["N", 0.8333, 1.0, 0.1263], ["N", 0.6667, 0.1667, 0.1263], ["N", 0.8333, 0.5, 0.1263], ["N", 0.0, 0.8333, 0.1263], ["N", 1.0, 0.3333, 0.1263], ["Ga", 0.1667, 0.6667, 0.1686], ["Ga", 0.3333, 1.0, 0.1686], ["Ga", 0.1667, 0.1667, 0.1686], ["Ga", 0.3333, 0.5, 0.1686], ["Ga", 0.5, 0.8333, 0.1686], ["Ga", 0.5, 0.3333, 0.1686], ["Ga", 0.6667, 0.6667, 0.1686], ["Ga", 0.8333, 1.0, 0.1686], ["Ga", 0.6667, 0.1667, 0.1686], ["Ga", 0.8333, 0.5, 0.1686], ["Ga", 0.0, 0.8333, 0.1686], ["Ga", 1.0, 0.3333, 0.1686], ["N", 0.0, 0.5, 0.1825], ["N", 0.1667, 0.8333, 0.1825], ["N", 0.0, 0.0, 0.1825], ["N", 0.1667, 0.3333, 0.1825], ["N", 0.3333, 0.6667, 0.1825], ["N", 0.3333, 0.1667, 0.1825], ["N", 0.5, 0.5, 0.1825], ["N", 0.6667, 0.8333, 0.1825], ["N", 0.5, 0.0, 0.1825], ["N", 0.6667, 0.3333, 0.1825], ["N", 0.8333, 0.6667, 0.1825], ["N", 0.8333, 0.1667, 0.1825], ["Ga", 0.0, 0.5, 0.2249], ["Ga", 0.1667, 0.8333, 0.2249], ["Ga", 0.0, 0.0, 0.2249], ["Ga", 0.1667, 0.3333, 0.2249], ["Ga", 0.3333, 0.6667, 0.2249], ["Ga", 0.3333, 0.1667, 0.2249], ["Ga", 0.5, 0.5, 0.2249], ["Ga", 0.6667, 0.8333, 0.2249], ["Ga", 0.5, 0.0, 0.2249], ["Ga", 0.6667, 0.3333, 0.2249], ["Ga", 0.8333, 0.6667, 0.2249], ["Ga", 0.8333, 0.1667, 0.2249], ["N", 0.1667, 0.6667, 0.2387], ["N", 0.3333, 1.0, 0.2387], ["N", 0.1667, 0.1667, 0.2387], ["N", 0.3333, 0.5, 0.2387], ["N", 0.5, 0.8333, 0.2387], ["N", 0.5, 0.3333, 0.2387], ["N", 0.6667, 0.6667, 0.2387], ["N", 0.8333, 1.0, 0.2387], ["N", 0.6667, 0.1667, 0.2387], ["N", 0.8333, 0.5, 0.2387], ["N", 0.0, 0.8333, 0.2387], ["N", 1.0, 0.3333, 0.2387], ["H", 0.3333, 1.0, 0.2608], ["H", 0.1667, 0.1667, 0.2608], ["H", 0.3333, 0.5, 0.2608], ["H", 0.5, 0.8333, 0.2608], ["H", 0.6667, 0.6667, 0.2608], ["H", 0.6667, 0.1667, 0.2608], ["H", 0.8333, 0.5, 0.2608], ["H", 0.0, 0.8333, 0.2608], ["H", 1.0, 0.3333, 0.2608], ["N", 0.127, 0.9058, 0.7855], ["N", 0.8541, 0.7898, 0.8154], ["Si", 0.8586, 0.1539, 0.9335], ["O", 0.9065, 0.4062, 0.8165], ["Si", 0.6972, 0.6144, 0.8133], ["Be", 0.793, 0.8483, 0.79], ["O", 0.1894, 0.0327, 0.8945], ["O", 0.3111, 0.4083, 0.6376], ["O", 0.6623, 0.2927, 0.9219], ["O", 0.2294, 0.8138, 0.8851], ["Si", 0.6886, 0.8525, 0.7082], ["Si", 0.5776, 0.6279, 0.9344], ["Si", 0.1862, 0.8616, 0.6942], ["O", 0.246, 0.2923, 0.715], ["N", 0.4842, 0.4828, 0.9547], ["Si", 0.7289, 0.4492, 0.7628], ["O", 0.1208, 0.2894, 0.8826], ["Si", 0.2854, 0.7315, 0.9446], ["Si", 0.9424, 0.2908, 0.8279], ["Si", 0.2795, 0.5875, 0.774], ["N", 0.1565, 0.5944, 0.7916], ["Si", 0.3972, 0.9261, 0.8956], ["N", 0.6765, 0.0653, 0.9339], ["Si", 0.1918, 0.4199, 0.7157], ["Si", 0.5437, 0.8864, 0.7583], ["Si", 0.1156, 0.8735, 0.883], ["O", 0.8082, 0.7749, 0.8715], ["Si", 0.4947, 0.1396, 0.7409], ["N", 0.4259, 0.1707, 0.7099], ["N", 0.264, 0.2093, 0.8011], ["N", 0.7313, 0.7324, 0.6953], ["N", 0.5206, 0.9941, 0.7328], ["Si", 0.5681, 0.1363, 0.9352], ["Si", 0.8873, 0.6824, 0.9301], ["O", 0.2131, 0.811, 0.9594], ["O", 0.1793, 0.0616, 0.7461], ["O", 0.4917, 0.9464, 0.8675], ["O", 0.6331, 0.2915, 0.6552], ["Si", 0.4976, 0.5766, 0.8647], ["O", 0.6944, 0.9462, 0.8374], ["N", 0.1121, 0.3343, 0.8268], ["O", 0.3452, 0.6569, 0.9643], ["O", 0.7614, 0.8796, 0.646], ["Si", 0.5891, 0.8724, 0.8636], ["O", 0.9417, 0.8236, 0.7337], ["O", 0.8814, 0.223, 0.8596], ["Si", 0.6045, 0.6411, 0.7535], ["Si", 0.2047, 0.3182, 0.7981], ["Be", 0.2502, 0.1308, 0.7162], ["O", 0.3239, 0.6562, 0.6438], ["O", 0.9669, 0.0413, 0.8546], ["O", 0.9562, 0.6438, 0.8003], ["O", 0.9427, 0.4995, 0.6474], ["O", 0.9062, 0.7115, 0.9636], ["Si", 0.825, 0.6807, 0.7177], ["Si", 0.7206, 0.2142, 0.6717], ["O", 0.3949, 0.0889, 0.7694], ["Si", 0.3125, 0.1364, 0.9174], ["N", 0.7289, 0.5881, 0.7456], ["Si", 0.4891, 0.9401, 0.6976], ["O", 0.0888, 0.7493, 0.6689], ["N", 0.3286, 0.5134, 0.6917], ["N", 0.6602, 0.871, 0.8957], ["Be", 0.191, 0.6421, 0.8879], ["O", 0.1769, 0.598, 0.9207], ["O", 0.8787, 0.5383, 0.9211], ["O", 0.3586, 0.2973, 0.9073], ["O", 0.8463, 0.1831, 0.7466], ["O", 0.913, 0.0889, 0.9083], ["Si", 0.7134, 0.7129, 0.6595], ["N", 0.8224, 0.1664, 0.6506], ["N", 0.6414, 0.8123, 0.7426], ["O", 0.6234, 0.2916, 0.7515], ["O", 0.6161, 0.9853, 0.785], ["O", 0.795, 0.3649, 0.9691], ["N", 0.889, 0.4504, 0.7571], ["O", 0.0034, 0.791, 0.9081], ["N", 0.0605, 0.8567, 0.848], ["O", 0.8203, 0.0057, 0.697], ["Si", 0.2539, 0.0868, 0.781], ["O", 0.2024, 0.3749, 0.9409], ["O", 0.8723, 0.591, 0.6977], ["Si", 0.8187, 0.3859, 0.9348], ["O", 0.0276, 0.3624, 0.7103], ["O", 0.577, 0.0676, 0.6752], ["N", 0.4215, 0.8336, 0.9218], ["N", 0.2905, 0.1783, 0.9532], ["O", 0.8528, 0.1616, 0.8044], ["O", 0.6401, 0.6891, 0.7887], ["O", 0.1811, 0.5459, 0.8655], ["Be", 0.702, 0.0269, 0.8113], ["Si", 0.9304, 0.6208, 0.6646], ["Si", 0.597, 0.8867, 0.9278], ["N", 0.4256, 0.0749, 0.9118], ["Si", 0.9678, 0.1573, 0.8766], ["O", 0.912, 0.1401, 0.9652], ["O", 0.6104, 0.5641, 0.8429], ["O", 0.0795, 0.2601, 0.7721], ["Si", 0.4712, 0.2494, 0.6767], ["N", 0.469, 0.5051, 0.7405], ["O", 0.1127, 0.9543, 0.6326], ["Si", 0.8653, 0.0472, 0.6637], ["O", 0.4878, 0.7103, 0.8539], ["O", 0.2242, 0.5221, 0.7419], ["N", 0.8194, 0.6603, 0.6452], ["O", 0.6928, 0.4824, 0.7962], ["O", 0.5099, 0.1181, 0.9679], ["O", 0.5459, 0.622, 0.6473], ["N", 0.3383, 0.1746, 0.6511], ["Si", 0.9168, 0.142, 0.7729], ["Si", 0.4132, 0.4336, 0.7095], ["Si", 0.1962, 0.412, 0.8582], ["Si", 0.3353, 0.3441, 0.94], ["Si", 0.8889, 0.3311, 0.7306], ["O", 0.7803, 0.2923, 0.7024], ["O", 0.5045, 0.4093, 0.6841], ["O", 0.3537, 0.4416, 0.8559], ["Si", 0.0982, 0.439, 0.9383], ["O", 0.1653, 0.8182, 0.7286], ["O", 0.3337, 0.8746, 0.6851], ["O", 0.8791, 0.9836, 0.7748], ["O", 0.7413, 0.6813, 0.9216], ["O", 0.0774, 0.4957, 0.9681], ["Si", 0.3686, 0.5513, 0.6575], ["N", 0.6215, 0.7853, 0.9523], ["O", 0.3213, 0.4801, 0.7898], ["Si", 0.9125, 0.8783, 0.8488], ["O", 0.0297, 0.1002, 0.6549], ["N", 0.9327, 0.3292, 0.9246], ["O", 0.5112, 0.5849, 0.9006], ["O", 0.552, 0.8365, 0.6907], ["Be", 0.7469, 0.7942, 0.8976], ["Si", 0.9896, 0.5216, 0.7903], ["Si", 0.1651, 0.0633, 0.6602], ["O", 0.4087, 0.7437, 0.7682], ["Si", 0.023, 0.7998, 0.8122], ["Si", 0.0935, 0.8875, 0.7487], ["N", 0.157, 0.9984, 0.6923]]}, "structure_after_r2scan": {"lattice_angstrom": [[9.567, 5.524, 0.0], [-9.567, 5.524, 0.0], [0.0, 0.0, 46.199]], "sites_fractional": [["Ga", 0.9956, 0.5024, 0.6094], ["Ga", 0.1589, 0.8437, 0.6058], ["Ga", 0.0096, 0.998, 0.6058], ["Ga", 0.1774, 0.3422, 0.6066], ["Ga", 0.3302, 0.6705, 0.6066], ["Ga", 0.337, 0.1755, 0.6113], ["Ga", 0.4991, 0.5114, 0.6066], ["Ga", 0.6776, 0.8422, 0.6059], ["Ga", 0.5016, 0.0045, 0.6029], ["Ga", 0.6663, 0.3365, 0.611], ["Ga", 0.83, 0.6628, 0.605], ["Ga", 0.8391, 0.1731, 0.6104], ["N", 0.1624, 0.674, 0.5951], ["N", 0.3364, 0.0065, 0.594], ["N", 0.1721, 0.1716, 0.5935], ["N", 0.3378, 0.5111, 0.5907], ["N", 0.5054, 0.8388, 0.5948], ["N", 0.5037, 0.3421, 0.5964], ["N", 0.6668, 0.6725, 0.5923], ["N", 0.8431, 0.0096, 0.594], ["N", 0.6701, 0.1729, 0.5953], ["N", 0.8279, 0.4938, 0.5929], ["N", 0.9891, 0.8256, 0.5893], ["N", 0.0048, 0.3395, 0.5956], ["Ga", 0.1649, 0.667, 0.5518], ["Ga", 0.3326, 0.0013, 0.551], ["Ga", 0.1679, 0.1676, 0.5515], ["Ga", 0.3341, 0.5009, 0.5499], ["Ga", 0.5005, 0.8327, 0.5508], ["Ga", 0.5008, 0.3343, 0.5524], ["Ga", 0.6669, 0.6671, 0.5505], ["Ga", 0.8357, 0.0021, 0.5514], ["Ga", 0.669, 0.1696, 0.5514], ["Ga", 0.8324, 0.4988, 0.5512], ["Ga", 0.9982, 0.8322, 0.549], ["Ga", 0.001, 0.3345, 0.5523], ["N", 0.0, 0.5, 0.5372], ["N", 0.1667, 0.8333, 0.5372], ["N", 0.0, 0.0, 0.5372], ["N", 0.1667, 0.3333, 0.5372], ["N", 0.3333, 0.6667, 0.5372], ["N", 0.3333, 0.1667, 0.5372], ["N", 0.5, 0.5, 0.5372], ["N", 0.6667, 0.8333, 0.5372], ["N", 0.5, 0.0, 0.5372], ["N", 0.6667, 0.3333, 0.5372], ["N", 0.8333, 0.6667, 0.5372], ["N", 0.8333, 0.1667, 0.5372], ["Ga", 0.0, 0.5, 0.4949], ["Ga", 0.1667, 0.8333, 0.4949], ["Ga", 0.0, 0.0, 0.4949], ["Ga", 0.1667, 0.3333, 0.4949], ["Ga", 0.3333, 0.6667, 0.4949], ["Ga", 0.3333, 0.1667, 0.4949], ["Ga", 0.5, 0.5, 0.4949], ["Ga", 0.6667, 0.8333, 0.4949], ["Ga", 0.5, 0.0, 0.4949], ["Ga", 0.6667, 0.3333, 0.4949], ["Ga", 0.8333, 0.6667, 0.4949], ["Ga", 0.8333, 0.1667, 0.4949], ["N", 0.1667, 0.6667, 0.481], ["N", 0.3333, 1.0, 0.481], ["N", 0.1667, 0.1667, 0.481], ["N", 0.3333, 0.5, 0.481], ["N", 0.5, 0.8333, 0.481], ["N", 0.5, 0.3333, 0.481], ["N", 0.6667, 0.6667, 0.481], ["N", 0.8333, 1.0, 0.481], ["N", 0.6667, 0.1667, 0.481], ["N", 0.8333, 0.5, 0.481], ["N", 0.0, 0.8333, 0.481], ["N", 1.0, 0.3333, 0.481], ["Ga", 0.1667, 0.6667, 0.4387], ["Ga", 0.3333, 1.0, 0.4387], ["Ga", 0.1667, 0.1667, 0.4387], ["Ga", 0.3333, 0.5, 0.4387], ["Ga", 0.5, 0.8333, 0.4387], ["Ga", 0.5, 0.3333, 0.4387], ["Ga", 0.6667, 0.6667, 0.4387], ["Ga", 0.8333, 1.0, 0.4387], ["Ga", 0.6667, 0.1667, 0.4387], ["Ga", 0.8333, 0.5, 0.4387], ["Ga", 0.0, 0.8333, 0.4387], ["Ga", 1.0, 0.3333, 0.4387], ["N", 0.0, 0.5, 0.4248], ["N", 0.1667, 0.8333, 0.4248], ["N", 0.0, 0.0, 0.4248], ["N", 0.1667, 0.3333, 0.4248], ["N", 0.3333, 0.6667, 0.4248], ["N", 0.3333, 0.1667, 0.4248], ["N", 0.5, 0.5, 0.4248], ["N", 0.6667, 0.8333, 0.4248], ["N", 0.5, 0.0, 0.4248], ["N", 0.6667, 0.3333, 0.4248], ["N", 0.8333, 0.6667, 0.4248], ["N", 0.8333, 0.1667, 0.4248], ["Ga", 0.0, 0.5, 0.3824], ["Ga", 0.1667, 0.8333, 0.3824], ["Ga", 0.0, 0.0, 0.3824], ["Ga", 0.1667, 0.3333, 0.3824], ["Ga", 0.3333, 0.6667, 0.3824], ["Ga", 0.3333, 0.1667, 0.3824], ["Ga", 0.5, 0.5, 0.3824], ["Ga", 0.6667, 0.8333, 0.3824], ["Ga", 0.5, 0.0, 0.3824], ["Ga", 0.6667, 0.3333, 0.3824], ["Ga", 0.8333, 0.6667, 0.3824], ["Ga", 0.8333, 0.1667, 0.3824], ["N", 0.1667, 0.6667, 0.3686], ["N", 0.3333, 1.0, 0.3686], ["N", 0.1667, 0.1667, 0.3686], ["N", 0.3333, 0.5, 0.3686], ["N", 0.5, 0.8333, 0.3686], ["N", 0.5, 0.3333, 0.3686], ["N", 0.6667, 0.6667, 0.3686], ["N", 0.8333, 1.0, 0.3686], ["N", 0.6667, 0.1667, 0.3686], ["N", 0.8333, 0.5, 0.3686], ["N", 0.0, 0.8333, 0.3686], ["N", 1.0, 0.3333, 0.3686], ["H", 0.3333, 1.0, 0.3465], ["H", 0.1667, 0.1667, 0.3465], ["H", 0.3333, 0.5, 0.3465], ["H", 0.5, 0.8333, 0.3465], ["H", 0.6667, 0.6667, 0.3465], ["H", 0.6667, 0.1667, 0.3465], ["H", 0.8333, 0.5, 0.3465], ["H", 0.0, 0.8333, 0.3465], ["H", 1.0, 0.3333, 0.3465], ["Ga", 0.9888, 0.4808, 0.0004], ["Ga", 0.1694, 0.8235, 0.9979], ["Ga", 0.998, 0.0022, 0.0039], ["Ga", 0.1568, 0.3408, 0.0018], ["Ga", 0.33, 0.66, 0.0037], ["Ga", 0.3322, 0.1586, 0.9928], ["Ga", 0.498, 0.4891, 0.9973], ["Ga", 0.6535, 0.8164, 0.9948], ["Ga", 0.5014, 0.0086, 0.001], ["Ga", 0.6776, 0.3288, 0.9999], ["Ga", 0.8411, 0.6674, 0.0008], ["Ga", 0.8368, 0.1543, 0.0017], ["N", 0.1581, 0.6561, 0.0144], ["N", 0.3274, 0.9969, 0.0127], ["N", 0.1674, 0.1717, 0.0113], ["N", 0.3356, 0.4934, 0.0146], ["N", 0.5007, 0.8364, 0.0127], ["N", 0.5013, 0.3232, 0.0109], ["N", 0.6651, 0.6591, 0.0115], ["N", 0.8211, 0.979, 0.0141], ["N", 0.6749, 0.1634, 0.0151], ["N", 0.8343, 0.5024, 0.0159], ["N", 0.0084, 0.8387, 0.0133], ["N", 0.9886, 0.3204, 0.0179], ["Ga", 0.1645, 0.6655, 0.0561], ["Ga", 0.3317, 0.0002, 0.0551], ["Ga", 0.1688, 0.1687, 0.0552], ["Ga", 0.3343, 0.4987, 0.0565], ["Ga", 0.502, 0.8354, 0.0555], ["Ga", 0.4999, 0.3314, 0.0543], ["Ga", 0.6661, 0.6659, 0.0547], ["Ga", 0.8303, 0.9967, 0.0564], ["Ga", 0.6684, 0.167, 0.0567], ["Ga", 0.8335, 0.5002, 0.0569], ["Ga", 0.0018, 0.8335, 0.0561], ["Ga", 0.9986, 0.3325, 0.0581], ["N", 0.0, 0.5, 0.0701], ["N", 0.1667, 0.8333, 0.0701], ["N", 0.0, 0.0, 0.0701], ["N", 0.1667, 0.3333, 0.0701], ["N", 0.3333, 0.6667, 0.0701], ["N", 0.3333, 0.1667, 0.0701], ["N", 0.5, 0.5, 0.0701], ["N", 0.6667, 0.8333, 0.0701], ["N", 0.5, 0.0, 0.0701], ["N", 0.6667, 0.3333, 0.0701], ["N", 0.8333, 0.6667, 0.0701], ["N", 0.8333, 0.1667, 0.0701], ["Ga", 0.0, 0.5, 0.1124], ["Ga", 0.1667, 0.8333, 0.1124], ["Ga", 0.0, 0.0, 0.1124], ["Ga", 0.1667, 0.3333, 0.1124], ["Ga", 0.3333, 0.6667, 0.1124], ["Ga", 0.3333, 0.1667, 0.1124], ["Ga", 0.5, 0.5, 0.1124], ["Ga", 0.6667, 0.8333, 0.1124], ["Ga", 0.5, 0.0, 0.1124], ["Ga", 0.6667, 0.3333, 0.1124], ["Ga", 0.8333, 0.6667, 0.1124], ["Ga", 0.8333, 0.1667, 0.1124], ["N", 0.1667, 0.6667, 0.1263], ["N", 0.3333, 1.0, 0.1263], ["N", 0.1667, 0.1667, 0.1263], ["N", 0.3333, 0.5, 0.1263], ["N", 0.5, 0.8333, 0.1263], ["N", 0.5, 0.3333, 0.1263], ["N", 0.6667, 0.6667, 0.1263], ["N", 0.8333, 1.0, 0.1263], ["N", 0.6667, 0.1667, 0.1263], ["N", 0.8333, 0.5, 0.1263], ["N", 0.0, 0.8333, 0.1263], ["N", 1.0, 0.3333, 0.1263], ["Ga", 0.1667, 0.6667, 0.1686], ["Ga", 0.3333, 1.0, 0.1686], ["Ga", 0.1667, 0.1667, 0.1686], ["Ga", 0.3333, 0.5, 0.1686], ["Ga", 0.5, 0.8333, 0.1686], ["Ga", 0.5, 0.3333, 0.1686], ["Ga", 0.6667, 0.6667, 0.1686], ["Ga", 0.8333, 1.0, 0.1686], ["Ga", 0.6667, 0.1667, 0.1686], ["Ga", 0.8333, 0.5, 0.1686], ["Ga", 0.0, 0.8333, 0.1686], ["Ga", 1.0, 0.3333, 0.1686], ["N", 0.0, 0.5, 0.1825], ["N", 0.1667, 0.8333, 0.1825], ["N", 0.0, 0.0, 0.1825], ["N", 0.1667, 0.3333, 0.1825], ["N", 0.3333, 0.6667, 0.1825], ["N", 0.3333, 0.1667, 0.1825], ["N", 0.5, 0.5, 0.1825], ["N", 0.6667, 0.8333, 0.1825], ["N", 0.5, 0.0, 0.1825], ["N", 0.6667, 0.3333, 0.1825], ["N", 0.8333, 0.6667, 0.1825], ["N", 0.8333, 0.1667, 0.1825], ["Ga", 0.0, 0.5, 0.2249], ["Ga", 0.1667, 0.8333, 0.2249], ["Ga", 0.0, 0.0, 0.2249], ["Ga", 0.1667, 0.3333, 0.2249], ["Ga", 0.3333, 0.6667, 0.2249], ["Ga", 0.3333, 0.1667, 0.2249], ["Ga", 0.5, 0.5, 0.2249], ["Ga", 0.6667, 0.8333, 0.2249], ["Ga", 0.5, 0.0, 0.2249], ["Ga", 0.6667, 0.3333, 0.2249], ["Ga", 0.8333, 0.6667, 0.2249], ["Ga", 0.8333, 0.1667, 0.2249], ["N", 0.1667, 0.6667, 0.2387], ["N", 0.3333, 1.0, 0.2387], ["N", 0.1667, 0.1667, 0.2387], ["N", 0.3333, 0.5, 0.2387], ["N", 0.5, 0.8333, 0.2387], ["N", 0.5, 0.3333, 0.2387], ["N", 0.6667, 0.6667, 0.2387], ["N", 0.8333, 1.0, 0.2387], ["N", 0.6667, 0.1667, 0.2387], ["N", 0.8333, 0.5, 0.2387], ["N", 0.0, 0.8333, 0.2387], ["N", 1.0, 0.3333, 0.2387], ["H", 0.3333, 1.0, 0.2608], ["H", 0.1667, 0.1667, 0.2608], ["H", 0.3333, 0.5, 0.2608], ["H", 0.5, 0.8333, 0.2608], ["H", 0.6667, 0.6667, 0.2608], ["H", 0.6667, 0.1667, 0.2608], ["H", 0.8333, 0.5, 0.2608], ["H", 0.0, 0.8333, 0.2608], ["H", 1.0, 0.3333, 0.2608], ["N", 0.1128, 0.8802, 0.7852], ["N", 0.8457, 0.7627, 0.8162], ["Si", 0.866, 0.1433, 0.9348], ["O", 0.8976, 0.3793, 0.8183], ["Si", 0.6884, 0.5884, 0.8135], ["Be", 0.7821, 0.8226, 0.7913], ["O", 0.2018, 0.0231, 0.8932], ["O", 0.2639, 0.383, 0.6417], ["O", 0.6736, 0.2858, 0.9237], ["O", 0.233, 0.799, 0.8858], ["Si", 0.6749, 0.8287, 0.7088], ["Si", 0.5842, 0.6194, 0.9351], ["Si", 0.1744, 0.843, 0.6943], ["O", 0.2363, 0.2733, 0.715], ["N", 0.4931, 0.474, 0.9555], ["Si", 0.7193, 0.4243, 0.7632], ["O", 0.118, 0.259, 0.8832], ["Si", 0.2943, 0.7283, 0.9448], ["Si", 0.9336, 0.2632, 0.8291], ["Si", 0.2668, 0.5593, 0.7754], ["N", 0.148, 0.5695, 0.7943], ["Si", 0.4027, 0.9131, 0.895], ["N", 0.6835, 0.0548, 0.9351], ["Si", 0.1801, 0.3973, 0.7166], ["Si", 0.5299, 0.8594, 0.7589], ["Si", 0.1213, 0.8621, 0.8824], ["O", 0.803, 0.7417, 0.8724], ["Si", 0.4831, 0.1155, 0.7415], ["N", 0.4152, 0.1493, 0.7106], ["N", 0.2519, 0.1804, 0.8029], ["N", 0.7148, 0.7068, 0.6955], ["N", 0.508, 0.9691, 0.7333], ["Si", 0.5765, 0.1268, 0.9353], ["Si", 0.8968, 0.6747, 0.9301], ["O", 0.2231, 0.8086, 0.9597], ["O", 0.1663, 0.041, 0.7466], ["O", 0.4977, 0.9325, 0.8673], ["O", 0.6243, 0.2734, 0.6564], ["Si", 0.4944, 0.5559, 0.8656], ["O", 0.6918, 0.9152, 0.8364], ["N", 0.1038, 0.3085, 0.8285], ["O", 0.3503, 0.6537, 0.9653], ["O", 0.7445, 0.8569, 0.6463], ["Si", 0.5901, 0.8526, 0.8635], ["O", 0.928, 0.802, 0.733], ["O", 0.8746, 0.1939, 0.8612], ["Si", 0.5931, 0.6159, 0.7541], ["Si", 0.195, 0.2911, 0.7993], ["Be", 0.2386, 0.1132, 0.7169], ["O", 0.3207, 0.648, 0.6452], ["O", 0.9584, 0.0086, 0.8572], ["O", 0.9453, 0.6152, 0.8018], ["O", 0.9326, 0.4827, 0.6471], ["O", 0.918, 0.694, 0.9641], ["Si", 0.8109, 0.6565, 0.7179], ["Si", 0.7083, 0.1924, 0.6726], ["O", 0.3817, 0.0634, 0.7696], ["Si", 0.3226, 0.1253, 0.9165], ["N", 0.7193, 0.5639, 0.7462], ["Si", 0.4767, 0.9175, 0.698], ["O", 0.0747, 0.7311, 0.6693], ["N", 0.322, 0.5012, 0.694], ["N", 0.6669, 0.8585, 0.8955], ["Be", 0.1883, 0.6246, 0.8897], ["O", 0.1736, 0.589, 0.9238], ["O", 0.8887, 0.5317, 0.9199], ["O", 0.384, 0.2884, 0.9064], ["O", 0.8378, 0.1585, 0.7474], ["O", 0.9168, 0.0721, 0.9107], ["Si", 0.6963, 0.6886, 0.6597], ["N", 0.8109, 0.1464, 0.6512], ["N", 0.6301, 0.7882, 0.7433], ["O", 0.6128, 0.2659, 0.7524], ["O", 0.6009, 0.9573, 0.7858], ["O", 0.8212, 0.3777, 0.9698], ["N", 0.8792, 0.4238, 0.7584], ["O", 0.0129, 0.7898, 0.9091], ["N", 0.0562, 0.832, 0.8482], ["O", 0.8077, 0.9817, 0.6972], ["Si", 0.241, 0.0619, 0.7812], ["O", 0.2263, 0.3743, 0.9346], ["O", 0.8571, 0.5662, 0.6976], ["Si", 0.8322, 0.3814, 0.9344], ["O", 0.0156, 0.3372, 0.7103], ["O", 0.5653, 0.0449, 0.6754], ["N", 0.4276, 0.821, 0.9214], ["N", 0.2966, 0.1703, 0.9522], ["O", 0.843, 0.1362, 0.8053], ["O", 0.6311, 0.6642, 0.7894], ["O", 0.173, 0.5165, 0.8698], ["Be", 0.6936, 0.9996, 0.8111], ["Si", 0.9176, 0.6017, 0.6649], ["Si", 0.6044, 0.8767, 0.9273], ["N", 0.4344, 0.0614, 0.9122], ["Si", 0.9636, 0.13, 0.8777], ["O", 0.9183, 0.1327, 0.967], ["O", 0.6035, 0.5414, 0.8434], ["O", 0.0695, 0.2334, 0.7736], ["Si", 0.462, 0.2331, 0.6782], ["N", 0.4536, 0.479, 0.743], ["O", 0.1104, 0.9406, 0.6333], ["Si", 0.851, 0.0247, 0.664], ["O", 0.4814, 0.6893, 0.8562], ["O", 0.2007, 0.4891, 0.7441], ["N", 0.8059, 0.6403, 0.6453], ["O", 0.6815, 0.4553, 0.7967], ["O", 0.5226, 0.1195, 0.9681], ["O", 0.5281, 0.5921, 0.6469], ["N", 0.3303, 0.164, 0.6521], ["Si", 0.9073, 0.1164, 0.7737], ["Si", 0.4051, 0.4179, 0.711], ["Si", 0.1897, 0.3861, 0.8597], ["Si", 0.3524, 0.3369, 0.9379], ["Si", 0.8791, 0.3062, 0.7315], ["O", 0.7674, 0.2666, 0.7035], ["O", 0.4971, 0.3926, 0.6859], ["O", 0.3489, 0.4213, 0.8582], ["Si", 0.114, 0.4252, 0.9379], ["O", 0.1518, 0.7974, 0.7285], ["O", 0.3211, 0.8537, 0.6855], ["O", 0.8666, 0.9572, 0.7759], ["O", 0.7503, 0.6754, 0.9238], ["O", 0.1048, 0.442, 0.9724], ["Si", 0.3475, 0.5304, 0.659], ["N", 0.6256, 0.7767, 0.9529], ["O", 0.3105, 0.454, 0.7915], ["Si", 0.9048, 0.8474, 0.8496], ["O", 0.0138, 0.0739, 0.6541], ["N", 0.9439, 0.3207, 0.926], ["O", 0.5194, 0.571, 0.9015], ["O", 0.539, 0.8133, 0.6912], ["Be", 0.748, 0.7756, 0.8976], ["Si", 0.9803, 0.4939, 0.7918], ["Si", 0.1572, 0.0476, 0.6609], ["O", 0.3953, 0.7153, 0.7685], ["Si", 0.0145, 0.7734, 0.8121], ["Si", 0.0791, 0.866, 0.7485], ["N", 0.1464, 0.9808, 0.6928]]}, "definitions": "The barrier for holes is the channel's valence edge less the insulator's, and that for electrons is the insulator's conduction edge less the channel's. By our own rule, the glass's valence edge passes over one filled level for every 20 anions, which in oxides usually puts it 0.2 to 0.7 eV under the highest, and with nitrogen can put it further. Its conduction edge passes over up to as many empty levels that are spread over fewer than ten atoms.", "notes_on_the_results": {"why_null": "Most of this design's stacks have no gap, so charge can cross their interfaces and pin the line-up. The mean barriers are left null, as are those of each stack with no gap."}, "run_times": ["r²SCAN and HSE06 on the channel's crystal (4 atoms): 11 s on 16 vCPUs (Intel Xeon).", "melt, quench and vibrations of the glass with PET-MAD, 6 runs (127 atoms): 2,268 to 2,309 s each on 4 vCPUs (AMD EPYC).", "r²SCAN relaxation of the glass in the DFT code, 6 runs (127 atoms): 237 to 465 s each on 16 vCPUs (Intel Xeon).", "levels of the glass in the DFT code, once with HSE06 and twice with dielectric-dependent PBE0, 6 runs (127 atoms): 302 to 449 s each on 16 vCPUs (Intel Xeon).", "melt and quench of the insulator on the channel with PET-MAD, 10 runs (306 atoms): 873 to 1,960 s each on 16 vCPUs (AMD EPYC, Intel Xeon).", "r²SCAN relaxation of the stack in the DFT code, 10 runs (396 atoms): 443 to 1,094 s each on 16 vCPUs (Intel Xeon)."]}